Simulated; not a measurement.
{"material": "amorphous Al₀.₅B₀.₅O₀.₃₃N₀.₇₈ on 4H-SiC", "family": "amorphous insulators on GaN and silicon carbide", "design": {"channel": "4H-SiC", "host": "B", "guest": "Al", "share": 0.5, "nitrogen": 0.7}, "what": "one periodic stack of amorphous Al₀.₅B₀.₅O₀.₃₃N₀.₇₈ and 4H-SiC(0001), with two interfaces", "formula": "Al32B32C120H24N56O24Si120", "method": "Quenched from the melt with the learned potential PET-MAD, and partly relaxed in r²SCAN with the channel's inner planes held. The barriers use this stack's line-up, HSE06 edges for the channel, and dielectric-dependent PBE0 edges for the vibrating glass. The channel is two mirrored halves, whose backs are capped with hydrogen and face each other across a gap.", "check_against_measurements": {"summary": "Barriers for holes were compared with 18 photoemission values from three groups, mostly of simple oxides on GaN. A change of insulator within one group's values was 0.63 eV off, against 1.03 eV for predicting no change, but among the metal oxides alone it was hardly better than predicting no change. Barriers for electrons failed the same check (1.6 eV off, no better than no change), and oxynitrides, the interface's own dipole and the other properties are unchecked.", "properties": {"barrier for holes": {"bar": "missed, with an error in a change of 0.63 eV, where 0.5 was allowed and predicting no change gives 1.03", "least_change_taken_as_resolved": "0.65 eV"}}, "failed": {"barrier for electrons": "an error in a change of 1.63 eV, against a bar of 0.50 and 1.60 for predicting no change"}}, "known_limit": "Against 12 measured cases on GaN and SiC, ten of this method's conduction edges were within about 0.8 eV, as often high as low. MgO's was about 3 eV too low, and that of an oxide of Al and Ti 1.5 eV too high. So a change in the barrier for electrons between insulators was no better than predicting none.", "caveats": ["By our own rule, a cell is partly crystallised if its cations' strongest Bragg peak is over half a perfect crystal's. Glassy ones have 0.15 to 0.4 of it, and some lie between.", "The hybrid's gaps of these glasses can miss those of real films by about 2 eV either way. Silica's is 9.9 eV against a measured 8.9 (Afanas'ev and Stesmans, 2000), and MgO's barriers on GaN are 2.3 eV for holes and 0.1 for electrons, against a measured 1.2 and 2.8 (Supardan and colleagues, 2019)."], "quench_ps": 13.8, "partly_crystallised": false, "strongest_bragg_peak_of_the_cations": 0.174, "barriers_ev": {"electrons": 1.523, "holes": 0.61}, "r2scan_gap_at_one_k_point_ev": 0.237, "largest_force_left_ev_angstrom": 0.095, "structure_from_learned_potential": {"lattice_angstrom": [[9.228, 5.328, 0.0], [-9.228, 5.328, 0.0], [0.0, 0.0, 45.615]], "sites_fractional": [["Si", 0.9976, 0.5103, 0.5996], ["Si", 0.1731, 0.8353, 0.6021], ["Si", 0.0007, 0.0004, 0.5987], ["Si", 0.1672, 0.3371, 0.6011], ["Si", 0.3236, 0.668, 0.6005], ["Si", 0.3322, 0.1711, 0.6023], ["Si", 0.4963, 0.507, 0.6039], ["Si", 0.6607, 0.8347, 0.6007], ["Si", 0.5095, 0.0089, 0.6018], ["Si", 0.6638, 0.3466, 0.6016], ["Si", 0.838, 0.6814, 0.5993], ["Si", 0.8435, 0.1882, 0.6036], ["C", 0.1638, 0.6711, 0.5854], ["C", 0.339, 0.0076, 0.5886], ["C", 0.1665, 0.1689, 0.587], ["C", 0.3326, 0.5044, 0.5875], ["C", 0.4976, 0.8378, 0.5871], ["C", 0.4956, 0.3394, 0.5884], ["C", 0.6646, 0.6714, 0.5874], ["C", 0.8326, 0.0079, 0.5899], ["C", 0.6725, 0.1788, 0.5884], ["C", 0.8297, 0.5085, 0.5864], ["C", 0.0072, 0.8403, 0.5858], ["C", 0.0042, 0.3433, 0.587], ["Si", 0.1662, 0.6674, 0.5451], ["Si", 0.3344, 0.0013, 0.5464], ["Si", 0.1673, 0.1668, 0.5455], ["Si", 0.3334, 0.5006, 0.5461], ["Si", 0.4992, 0.834, 0.5457], ["Si", 0.499, 0.3344, 0.5463], ["Si", 0.6653, 0.6667, 0.5459], ["Si", 0.8327, 0.0018, 0.5463], ["Si", 0.668, 0.1691, 0.5463], ["Si", 0.8323, 0.5011, 0.5454], ["Si", 0.0019, 0.8342, 0.5451], ["Si", 0.0006, 0.3349, 0.5457], ["C", 0.1667, 0.5, 0.5319], ["C", 0.3333, 0.8333, 0.5319], ["C", 0.1667, 1.0, 0.5319], ["C", 0.3333, 0.3333, 0.5319], ["C", 0.5, 0.6667, 0.5319], ["C", 0.5, 0.1667, 0.5319], ["C", 0.6667, 0.5, 0.5319], ["C", 0.8333, 0.8333, 0.5319], ["C", 0.6667, 1.0, 0.5319], ["C", 0.8333, 0.3333, 0.5319], ["C", 0.0, 0.6667, 0.5319], ["C", 0.0, 0.1667, 0.5319], ["Si", 0.1667, 0.5, 0.4904], ["Si", 0.3333, 0.8333, 0.4904], ["Si", 0.1667, 1.0, 0.4904], ["Si", 0.3333, 0.3333, 0.4904], ["Si", 0.5, 0.6667, 0.4904], ["Si", 0.5, 0.1667, 0.4904], ["Si", 0.6667, 0.5, 0.4904], ["Si", 0.8333, 0.8333, 0.4904], ["Si", 0.6667, 1.0, 0.4904], ["Si", 0.8333, 0.3333, 0.4904], ["Si", 0.0, 0.6667, 0.4904], ["Si", 0.0, 0.1667, 0.4904], ["C", 0.1667, 0.6667, 0.4765], ["C", 0.3333, 0.0, 0.4765], ["C", 0.1667, 0.1667, 0.4765], ["C", 0.3333, 0.5, 0.4765], ["C", 0.5, 0.8333, 0.4765], ["C", 0.5, 0.3333, 0.4765], ["C", 0.6667, 0.6667, 0.4765], ["C", 0.8333, 0.0, 0.4765], ["C", 0.6667, 0.1667, 0.4765], ["C", 0.8333, 0.5, 0.4765], ["C", 0.0, 0.8333, 0.4765], ["C", 0.0, 0.3333, 0.4765], ["Si", 0.1667, 0.6667, 0.4352], ["Si", 0.3333, 0.0, 0.4352], ["Si", 0.1667, 0.1667, 0.4352], ["Si", 0.3333, 0.5, 0.4352], ["Si", 0.5, 0.8333, 0.4352], ["Si", 0.5, 0.3333, 0.4352], ["Si", 0.6667, 0.6667, 0.4352], ["Si", 0.8333, 0.0, 0.4352], ["Si", 0.6667, 0.1667, 0.4352], ["Si", 0.8333, 0.5, 0.4352], ["Si", 0.0, 0.8333, 0.4352], ["Si", 0.0, 0.3333, 0.4352], ["C", 1.0, 0.5, 0.4215], ["C", 0.1667, 0.8333, 0.4215], ["C", 0.0, 0.0, 0.4215], ["C", 0.1667, 0.3333, 0.4215], ["C", 0.3333, 0.6667, 0.4215], ["C", 0.3333, 0.1667, 0.4215], ["C", 0.5, 0.5, 0.4215], ["C", 0.6667, 0.8333, 0.4215], ["C", 0.5, 1.0, 0.4215], ["C", 0.6667, 0.3333, 0.4215], ["C", 0.8333, 0.6667, 0.4215], ["C", 0.8333, 0.1667, 0.4215], ["Si", 1.0, 0.5, 0.38], ["Si", 0.1667, 0.8333, 0.38], ["Si", 0.0, 0.0, 0.38], ["Si", 0.1667, 0.3333, 0.38], ["Si", 0.3333, 0.6667, 0.38], ["Si", 0.3333, 0.1667, 0.38], ["Si", 0.5, 0.5, 0.38], ["Si", 0.6667, 0.8333, 0.38], ["Si", 0.5, 1.0, 0.38], ["Si", 0.6667, 0.3333, 0.38], ["Si", 0.8333, 0.6667, 0.38], ["Si", 0.8333, 0.1667, 0.38], ["C", 0.1667, 0.6667, 0.3662], ["C", 0.3333, 0.0, 0.3662], ["C", 0.1667, 0.1667, 0.3662], ["C", 0.3333, 0.5, 0.3662], ["C", 0.5, 0.8333, 0.3662], ["C", 0.5, 0.3333, 0.3662], ["C", 0.6667, 0.6667, 0.3662], ["C", 0.8333, 0.0, 0.3662], ["C", 0.6667, 0.1667, 0.3662], ["C", 0.8333, 0.5, 0.3662], ["C", 0.0, 0.8333, 0.3662], ["C", 0.0, 0.3333, 0.3662], ["H", 0.1667, 0.6667, 0.3427], ["H", 0.3333, 0.0, 0.3427], ["H", 0.1667, 0.1667, 0.3427], ["H", 0.3333, 0.5, 0.3427], ["H", 0.5, 0.8333, 0.3427], ["H", 0.5, 0.3333, 0.3427], ["H", 0.6667, 0.6667, 0.3427], ["H", 0.8333, 0.0, 0.3427], ["H", 0.6667, 0.1667, 0.3427], ["H", 0.8333, 0.5, 0.3427], ["H", 0.0, 0.8333, 0.3427], ["H", 0.0, 0.3333, 0.3427], ["Si", 0.9996, 0.5124, 0.0002], ["Si", 0.1666, 0.8311, 0.0007], ["Si", 0.995, 0.0056, 0.9969], ["Si", 0.1775, 0.3427, 0.9955], ["Si", 0.3326, 0.6636, 0.0003], ["Si", 0.3379, 0.1645, 0.9993], ["Si", 0.4989, 0.4992, 0.0007], ["Si", 0.6598, 0.8373, 0.0005], ["Si", 0.4931, 0.9991, 0.0007], ["Si", 0.6744, 0.3407, 0.0015], ["Si", 0.8313, 0.6722, 0.0001], ["Si", 0.8326, 0.1696, 0.0073], ["C", 0.1675, 0.6668, 0.0148], ["C", 0.3294, 0.9985, 0.0148], ["C", 0.1673, 0.1701, 0.0104], ["C", 0.3341, 0.4997, 0.0144], ["C", 0.4961, 0.8345, 0.0143], ["C", 0.5031, 0.3345, 0.0141], ["C", 0.6644, 0.6711, 0.0136], ["C", 0.8306, 0.0013, 0.0142], ["C", 0.6649, 0.1682, 0.0142], ["C", 0.834, 0.5078, 0.0153], ["C", 0.9994, 0.8389, 0.0119], ["C", 0.0023, 0.3391, 0.0103], ["Si", 0.1669, 0.6668, 0.0555], ["Si", 0.3321, 0.9994, 0.0556], ["Si", 0.1672, 0.1676, 0.0536], ["Si", 0.3335, 0.4994, 0.0552], ["Si", 0.4987, 0.8328, 0.0554], ["Si", 0.5004, 0.3338, 0.0553], ["Si", 0.6658, 0.6671, 0.0552], ["Si", 0.8329, 0.9993, 0.056], ["Si", 0.6656, 0.1665, 0.0562], ["Si", 0.8335, 0.5023, 0.0559], ["Si", 0.0, 0.8347, 0.0545], ["Si", 0.0019, 0.3353, 0.0549], ["C", 0.1667, 0.5, 0.0689], ["C", 0.3333, 0.8333, 0.0689], ["C", 0.1667, 1.0, 0.0689], ["C", 0.3333, 0.3333, 0.0689], ["C", 0.5, 0.6667, 0.0689], ["C", 0.5, 0.1667, 0.0689], ["C", 0.6667, 0.5, 0.0689], ["C", 0.8333, 0.8333, 0.0689], ["C", 0.6667, 1.0, 0.0689], ["C", 0.8333, 0.3333, 0.0689], ["C", 0.0, 0.6667, 0.0689], ["C", 0.0, 0.1667, 0.0689], ["Si", 0.1667, 0.5, 0.1104], ["Si", 0.3333, 0.8333, 0.1104], ["Si", 0.1667, 1.0, 0.1104], ["Si", 0.3333, 0.3333, 0.1104], ["Si", 0.5, 0.6667, 0.1104], ["Si", 0.5, 0.1667, 0.1104], ["Si", 0.6667, 0.5, 0.1104], ["Si", 0.8333, 0.8333, 0.1104], ["Si", 0.6667, 1.0, 0.1104], ["Si", 0.8333, 0.3333, 0.1104], ["Si", 0.0, 0.6667, 0.1104], ["Si", 0.0, 0.1667, 0.1104], ["C", 0.1667, 0.6667, 0.1242], ["C", 0.3333, 0.0, 0.1242], ["C", 0.1667, 0.1667, 0.1242], ["C", 0.3333, 0.5, 0.1242], ["C", 0.5, 0.8333, 0.1242], ["C", 0.5, 0.3333, 0.1242], ["C", 0.6667, 0.6667, 0.1242], ["C", 0.8333, 0.0, 0.1242], ["C", 0.6667, 0.1667, 0.1242], ["C", 0.8333, 0.5, 0.1242], ["C", 0.0, 0.8333, 0.1242], ["C", 0.0, 0.3333, 0.1242], ["Si", 0.1667, 0.6667, 0.1656], ["Si", 0.3333, 0.0, 0.1656], ["Si", 0.1667, 0.1667, 0.1656], ["Si", 0.3333, 0.5, 0.1656], ["Si", 0.5, 0.8333, 0.1656], ["Si", 0.5, 0.3333, 0.1656], ["Si", 0.6667, 0.6667, 0.1656], ["Si", 0.8333, 0.0, 0.1656], ["Si", 0.6667, 0.1667, 0.1656], ["Si", 0.8333, 0.5, 0.1656], ["Si", 0.0, 0.8333, 0.1656], ["Si", 0.0, 0.3333, 0.1656], ["C", 1.0, 0.5, 0.1793], ["C", 0.1667, 0.8333, 0.1793], ["C", 0.0, 0.0, 0.1793], ["C", 0.1667, 0.3333, 0.1793], ["C", 0.3333, 0.6667, 0.1793], ["C", 0.3333, 0.1667, 0.1793], ["C", 0.5, 0.5, 0.1793], ["C", 0.6667, 0.8333, 0.1793], ["C", 0.5, 1.0, 0.1793], ["C", 0.6667, 0.3333, 0.1793], ["C", 0.8333, 0.6667, 0.1793], ["C", 0.8333, 0.1667, 0.1793], ["Si", 1.0, 0.5, 0.2208], ["Si", 0.1667, 0.8333, 0.2208], ["Si", 0.0, 0.0, 0.2208], ["Si", 0.1667, 0.3333, 0.2208], ["Si", 0.3333, 0.6667, 0.2208], ["Si", 0.3333, 0.1667, 0.2208], ["Si", 0.5, 0.5, 0.2208], ["Si", 0.6667, 0.8333, 0.2208], ["Si", 0.5, 1.0, 0.2208], ["Si", 0.6667, 0.3333, 0.2208], ["Si", 0.8333, 0.6667, 0.2208], ["Si", 0.8333, 0.1667, 0.2208], ["C", 0.1667, 0.6667, 0.2346], ["C", 0.3333, 0.0, 0.2346], ["C", 0.1667, 0.1667, 0.2346], ["C", 0.3333, 0.5, 0.2346], ["C", 0.5, 0.8333, 0.2346], ["C", 0.5, 0.3333, 0.2346], ["C", 0.6667, 0.6667, 0.2346], ["C", 0.8333, 0.0, 0.2346], ["C", 0.6667, 0.1667, 0.2346], ["C", 0.8333, 0.5, 0.2346], ["C", 0.0, 0.8333, 0.2346], ["C", 0.0, 0.3333, 0.2346], ["H", 0.1667, 0.6667, 0.2581], ["H", 0.3333, 0.0, 0.2581], ["H", 0.1667, 0.1667, 0.2581], ["H", 0.3333, 0.5, 0.2581], ["H", 0.5, 0.8333, 0.2581], ["H", 0.5, 0.3333, 0.2581], ["H", 0.6667, 0.6667, 0.2581], ["H", 0.8333, 0.0, 0.2581], ["H", 0.6667, 0.1667, 0.2581], ["H", 0.8333, 0.5, 0.2581], ["H", 0.0, 0.8333, 0.2581], ["H", 0.0, 0.3333, 0.2581], ["O", 0.0662, 0.5482, 0.7285], ["O", 0.4927, 0.793, 0.6834], ["N", 0.8043, 0.5478, 0.6915], ["O", 0.1545, 0.8026, 0.9653], ["O", 0.4582, 0.5951, 0.7269], ["B", 0.6549, 0.5794, 0.9574], ["B", 0.9681, 0.3991, 0.6527], ["B", 0.1156, 0.5316, 0.7989], ["N", 0.3562, 0.2695, 0.9064], ["N", 0.0424, 0.1382, 0.6891], ["N", 0.4882, 0.1267, 0.9177], ["Al", 0.6896, 0.2129, 0.9089], ["B", 0.8777, 0.1265, 0.7474], ["N", 0.5154, 0.4901, 0.9619], ["N", 0.6943, 0.2123, 0.694], ["B", 0.6514, 0.1479, 0.808], ["O", 0.5812, 0.4678, 0.7551], ["Al", 0.4208, 0.989, 0.7697], ["B", 0.145, 0.8184, 0.8007], ["B", 0.7214, 0.5931, 0.7602], ["N", 0.9502, 0.7653, 0.8648], ["O", 0.4898, 0.7741, 0.8458], ["N", 0.9863, 0.5208, 0.6368], ["N", 0.6453, 0.8398, 0.7463], ["N", 0.8, 0.7276, 0.7445], ["Al", 0.1033, 0.807, 0.8905], ["B", 0.606, 0.9491, 0.7377], ["Al", 0.8761, 0.0691, 0.8302], ["B", 0.2916, 0.678, 0.8994], ["B", 0.8937, 0.6448, 0.8498], ["N", 0.9024, 0.8596, 0.6821], ["N", 0.3243, 0.166, 0.6428], ["Al", 0.678, 0.3784, 0.7062], ["Al", 0.4832, 0.3513, 0.6587], ["N", 0.2357, 0.5393, 0.9145], ["N", 0.287, 0.9073, 0.8014], ["B", 0.3536, 0.1322, 0.9051], ["N", 0.6521, 0.6795, 0.8464], ["O", 0.649, 0.8568, 0.9641], ["B", 0.1404, 0.344, 0.7622], ["B", 0.5078, 0.6911, 0.7488], ["Al", 0.4245, 0.8953, 0.8272], ["N", 0.7696, 0.171, 0.829], ["N", 0.7442, 0.3372, 0.7417], ["N", 0.4844, 0.5083, 0.6421], ["O", 0.8377, 0.368, 0.9235], ["N", 0.6089, 0.2569, 0.8075], ["N", 0.7785, 0.895, 0.8081], ["B", 0.0898, 0.5473, 0.6988], ["O", 0.6343, 0.8181, 0.637], ["Al", 0.1459, 0.158, 0.6544], ["O", 0.1834, 0.6402, 0.8223], ["Al", 0.8578, 0.7145, 0.7074], ["Al", 0.3767, 0.1221, 0.7166], ["B", 0.2122, 0.7066, 0.6527], ["N", 0.4736, 0.3195, 0.7013], ["N", 0.4815, 0.9985, 0.9637], ["Al", 0.8123, 0.8103, 0.8764], ["N", 0.1956, 0.4616, 0.7873], ["N", 0.5338, 0.0283, 0.6409], ["Al", 0.1927, 0.3687, 0.8326], ["N", 0.2325, 0.3066, 0.7465], ["B", 0.3545, 0.5573, 0.7956], ["Al", 0.6084, 0.3184, 0.7698], ["B", 0.6641, 0.1491, 0.8538], ["N", 0.3046, 0.6598, 0.6376], ["N", 0.7989, 0.6682, 0.9616], ["B", 0.367, 0.3257, 0.8773], ["Al", 0.3505, 0.3182, 0.944], ["Al", 0.6165, 0.863, 0.7868], ["N", 0.8073, 0.9795, 0.8681], ["B", 0.0482, 0.6826, 0.9502], ["B", 0.8451, 0.4196, 0.9501], ["O", 0.474, 0.3485, 0.8577], ["O", 0.7894, 0.0147, 0.6824], ["Al", 0.1058, 0.1245, 0.7293], ["Al", 0.3453, 0.0013, 0.6531], ["B", 0.9023, 0.5781, 0.7996], ["Al", 0.9148, 0.2143, 0.6821], ["N", 0.994, 0.7176, 0.9242], ["N", 0.8381, 0.5221, 0.8336], ["Al", 0.8854, 0.3699, 0.8428], ["N", 0.1988, 0.8296, 0.6392], ["N", 0.5634, 0.9986, 0.7968], ["Al", 0.6252, 0.3572, 0.8421], ["Al", 0.358, 0.8235, 0.7032], ["B", 0.7218, 0.7801, 0.8252], ["Al", 0.4015, 0.9599, 0.8924], ["N", 0.2174, 0.377, 0.9586], ["O", 0.9523, 0.0067, 0.9626], ["O", 0.7757, 0.5479, 0.7829], ["N", 0.2137, 0.7108, 0.8754], ["Al", 0.6012, 0.9044, 0.8794], ["B", 0.263, 0.5253, 0.9456], ["Al", 0.4572, 0.657, 0.6546], ["B", 0.9172, 0.8398, 0.6515], ["O", 0.2562, 0.3523, 0.8692], ["B", 0.1569, 0.6009, 0.852], ["N", 0.5287, 0.0164, 0.8602], ["B", 0.8521, 0.0876, 0.8923], ["N", 0.8594, 0.2365, 0.6422], ["N", 0.4646, 0.676, 0.7793], ["Al", 0.8334, 0.5427, 0.653], ["N", 0.3814, 0.5299, 0.8248], ["N", 0.9833, 0.2711, 0.7559], ["N", 0.0095, 0.4092, 0.6825], ["N", 0.7164, 0.2823, 0.8696], ["N", 0.8571, 0.7086, 0.6362], ["O", 0.0025, 0.984, 0.6362], ["N", 0.9125, 0.0102, 0.7443], ["N", 0.3389, 0.6579, 0.9632], ["B", 0.4447, 0.0982, 0.9492], ["Al", 0.6773, 0.2115, 0.6543], ["B", 0.7955, 0.8636, 0.7449], ["N", 0.4521, 0.9002, 0.7381], ["O", 0.0069, 0.7409, 0.8001], ["N", 0.37, 0.1687, 0.9627], ["B", 0.7179, 0.2087, 0.7246], ["N", 0.1922, 0.6823, 0.6849], ["N", 0.9809, 0.5379, 0.9632], ["N", 0.7297, 0.0929, 0.7385], ["Al", 0.4167, 0.4148, 0.731], ["O", 0.0541, 0.1943, 0.8257], ["Al", 0.8001, 0.9423, 0.9382], ["O", 0.1964, 0.0318, 0.725], ["B", 0.9113, 0.9962, 0.6863], ["N", 0.4343, 0.8102, 0.9069], ["B", 0.8735, 0.7334, 0.9315], ["Al", 0.4741, 0.8348, 0.947], ["N", 0.8032, 0.7988, 0.916], ["O", 0.4558, 0.1572, 0.7539], ["Al", 0.126, 0.378, 0.8906], ["O", 0.9814, 0.2053, 0.8965], ["N", 0.2499, 0.9917, 0.8944], ["O", 0.3773, 0.9961, 0.6906], ["B", 0.4983, 0.6486, 0.8395], ["Al", 0.6214, 0.9367, 0.6625], ["O", 0.7158, 0.3479, 0.9666], ["N", 0.6573, 0.3622, 0.6406], ["O", 0.1524, 0.3046, 0.6362], ["N", 0.9735, 0.4945, 0.7907], ["N", 0.0762, 0.4436, 0.8561], ["Al", 0.9404, 0.4199, 0.7523], ["N", 0.7295, 0.0459, 0.9128]]}, "structure_after_r2scan": {"lattice_angstrom": [[9.228, 5.328, 0.0], [-9.228, 5.328, 0.0], [0.0, 0.0, 45.615]], "sites_fractional": [["Si", 0.0007, 0.5064, 0.5995], ["Si", 0.1734, 0.8306, 0.6018], ["Si", 0.0003, 0.9953, 0.5987], ["Si", 0.1684, 0.332, 0.6009], ["Si", 0.3243, 0.6627, 0.6002], ["Si", 0.3325, 0.1655, 0.6022], ["Si", 0.4971, 0.5011, 0.6036], ["Si", 0.6602, 0.8289, 0.6002], ["Si", 0.5106, 0.0039, 0.6013], ["Si", 0.6648, 0.3408, 0.6013], ["Si", 0.8386, 0.6764, 0.5991], ["Si", 0.8445, 0.183, 0.6031], ["C", 0.1649, 0.6675, 0.5851], ["C", 0.3394, 0.0032, 0.5884], ["C", 0.1667, 0.164, 0.5869], ["C", 0.3337, 0.4997, 0.5872], ["C", 0.4978, 0.8333, 0.5867], ["C", 0.4965, 0.3343, 0.5882], ["C", 0.6654, 0.6667, 0.5871], ["C", 0.8326, 0.0031, 0.5898], ["C", 0.6732, 0.1744, 0.588], ["C", 0.8314, 0.5037, 0.5866], ["C", 0.0072, 0.8362, 0.5855], ["C", 0.0058, 0.3395, 0.5868], ["Si", 0.1663, 0.6668, 0.5449], ["Si", 0.3344, 0.0006, 0.5463], ["Si", 0.1673, 0.166, 0.5456], ["Si", 0.3335, 0.4998, 0.546], ["Si", 0.4991, 0.8332, 0.5457], ["Si", 0.4989, 0.3336, 0.5462], ["Si", 0.6653, 0.6658, 0.5458], ["Si", 0.8327, 0.001, 0.5463], ["Si", 0.6681, 0.1684, 0.5461], ["Si", 0.8326, 0.5004, 0.5455], ["Si", 0.002, 0.8337, 0.545], ["Si", 0.0011, 0.3345, 0.5457], ["C", 0.1667, 0.5, 0.5319], ["C", 0.3333, 0.8333, 0.5319], ["C", 0.1667, 1.0, 0.5319], ["C", 0.3333, 0.3333, 0.5319], ["C", 0.5, 0.6667, 0.5319], ["C", 0.5, 0.1667, 0.5319], ["C", 0.6667, 0.5, 0.5319], ["C", 0.8333, 0.8333, 0.5319], ["C", 0.6667, 1.0, 0.5319], ["C", 0.8333, 0.3333, 0.5319], ["C", 0.0, 0.6667, 0.5319], ["C", 0.0, 0.1667, 0.5319], ["Si", 0.1667, 0.5, 0.4904], ["Si", 0.3333, 0.8333, 0.4904], ["Si", 0.1667, 1.0, 0.4904], ["Si", 0.3333, 0.3333, 0.4904], ["Si", 0.5, 0.6667, 0.4904], ["Si", 0.5, 0.1667, 0.4904], ["Si", 0.6667, 0.5, 0.4904], ["Si", 0.8333, 0.8333, 0.4904], ["Si", 0.6667, 1.0, 0.4904], ["Si", 0.8333, 0.3333, 0.4904], ["Si", 0.0, 0.6667, 0.4904], ["Si", 0.0, 0.1667, 0.4904], ["C", 0.1667, 0.6667, 0.4765], ["C", 0.3333, 0.0, 0.4765], ["C", 0.1667, 0.1667, 0.4765], ["C", 0.3333, 0.5, 0.4765], ["C", 0.5, 0.8333, 0.4765], ["C", 0.5, 0.3333, 0.4765], ["C", 0.6667, 0.6667, 0.4765], ["C", 0.8333, 0.0, 0.4765], ["C", 0.6667, 0.1667, 0.4765], ["C", 0.8333, 0.5, 0.4765], ["C", 0.0, 0.8333, 0.4765], ["C", 0.0, 0.3333, 0.4765], ["Si", 0.1667, 0.6667, 0.4352], ["Si", 0.3333, 0.0, 0.4352], ["Si", 0.1667, 0.1667, 0.4352], ["Si", 0.3333, 0.5, 0.4352], ["Si", 0.5, 0.8333, 0.4352], ["Si", 0.5, 0.3333, 0.4352], ["Si", 0.6667, 0.6667, 0.4352], ["Si", 0.8333, 0.0, 0.4352], ["Si", 0.6667, 0.1667, 0.4352], ["Si", 0.8333, 0.5, 0.4352], ["Si", 0.0, 0.8333, 0.4352], ["Si", 0.0, 0.3333, 0.4352], ["C", 1.0, 0.5, 0.4215], ["C", 0.1667, 0.8333, 0.4215], ["C", 0.0, 0.0, 0.4215], ["C", 0.1667, 0.3333, 0.4215], ["C", 0.3333, 0.6667, 0.4215], ["C", 0.3333, 0.1667, 0.4215], ["C", 0.5, 0.5, 0.4215], ["C", 0.6667, 0.8333, 0.4215], ["C", 0.5, 1.0, 0.4215], ["C", 0.6667, 0.3333, 0.4215], ["C", 0.8333, 0.6667, 0.4215], ["C", 0.8333, 0.1667, 0.4215], ["Si", 1.0, 0.5, 0.38], ["Si", 0.1667, 0.8333, 0.38], ["Si", 0.0, 0.0, 0.38], ["Si", 0.1667, 0.3333, 0.38], ["Si", 0.3333, 0.6667, 0.38], ["Si", 0.3333, 0.1667, 0.38], ["Si", 0.5, 0.5, 0.38], ["Si", 0.6667, 0.8333, 0.38], ["Si", 0.5, 1.0, 0.38], ["Si", 0.6667, 0.3333, 0.38], ["Si", 0.8333, 0.6667, 0.38], ["Si", 0.8333, 0.1667, 0.38], ["C", 0.1667, 0.6667, 0.3662], ["C", 0.3333, 0.0, 0.3662], ["C", 0.1667, 0.1667, 0.3662], ["C", 0.3333, 0.5, 0.3662], ["C", 0.5, 0.8333, 0.3662], ["C", 0.5, 0.3333, 0.3662], ["C", 0.6667, 0.6667, 0.3662], ["C", 0.8333, 0.0, 0.3662], ["C", 0.6667, 0.1667, 0.3662], ["C", 0.8333, 0.5, 0.3662], ["C", 0.0, 0.8333, 0.3662], ["C", 0.0, 0.3333, 0.3662], ["H", 0.1667, 0.6667, 0.3427], ["H", 0.3333, 0.0, 0.3427], ["H", 0.1667, 0.1667, 0.3427], ["H", 0.3333, 0.5, 0.3427], ["H", 0.5, 0.8333, 0.3427], ["H", 0.5, 0.3333, 0.3427], ["H", 0.6667, 0.6667, 0.3427], ["H", 0.8333, 0.0, 0.3427], ["H", 0.6667, 0.1667, 0.3427], ["H", 0.8333, 0.5, 0.3427], ["H", 0.0, 0.8333, 0.3427], ["H", 0.0, 0.3333, 0.3427], ["Si", 0.9992, 0.5063, 0.0001], ["Si", 0.1656, 0.8259, 0.0003], ["Si", 0.9938, 0.9989, 0.9967], ["Si", 0.1777, 0.3356, 0.9953], ["Si", 0.3304, 0.657, 0.9998], ["Si", 0.3387, 0.1585, 0.9986], ["Si", 0.4991, 0.495, 0.0], ["Si", 0.6593, 0.8313, 0.0003], ["Si", 0.4932, 0.9928, 0.0005], ["Si", 0.6739, 0.3359, 0.0011], ["Si", 0.8313, 0.6658, 1.0], ["Si", 0.8323, 0.1654, 0.007], ["C", 0.167, 0.6626, 0.0148], ["C", 0.3293, 0.9933, 0.0146], ["C", 0.1671, 0.1636, 0.0102], ["C", 0.3339, 0.495, 0.0142], ["C", 0.4955, 0.8284, 0.0142], ["C", 0.5022, 0.3304, 0.0137], ["C", 0.6647, 0.6665, 0.0134], ["C", 0.8299, 0.997, 0.0139], ["C", 0.664, 0.1635, 0.0142], ["C", 0.8337, 0.5023, 0.0154], ["C", 0.999, 0.8339, 0.0119], ["C", 0.003, 0.3343, 0.0105], ["Si", 0.1668, 0.6661, 0.0554], ["Si", 0.3318, 0.9984, 0.0553], ["Si", 0.1673, 0.1664, 0.0534], ["Si", 0.3337, 0.4987, 0.055], ["Si", 0.4983, 0.8317, 0.0552], ["Si", 0.5003, 0.3332, 0.055], ["Si", 0.6655, 0.6661, 0.055], ["Si", 0.8326, 0.9988, 0.0558], ["Si", 0.6654, 0.1657, 0.0561], ["Si", 0.8333, 0.5014, 0.0558], ["Si", 0.0001, 0.8338, 0.0543], ["Si", 0.0016, 0.3342, 0.055], ["C", 0.1667, 0.5, 0.0689], ["C", 0.3333, 0.8333, 0.0689], ["C", 0.1667, 1.0, 0.0689], ["C", 0.3333, 0.3333, 0.0689], ["C", 0.5, 0.6667, 0.0689], ["C", 0.5, 0.1667, 0.0689], ["C", 0.6667, 0.5, 0.0689], ["C", 0.8333, 0.8333, 0.0689], ["C", 0.6667, 1.0, 0.0689], ["C", 0.8333, 0.3333, 0.0689], ["C", 0.0, 0.6667, 0.0689], ["C", 0.0, 0.1667, 0.0689], ["Si", 0.1667, 0.5, 0.1104], ["Si", 0.3333, 0.8333, 0.1104], ["Si", 0.1667, 1.0, 0.1104], ["Si", 0.3333, 0.3333, 0.1104], ["Si", 0.5, 0.6667, 0.1104], ["Si", 0.5, 0.1667, 0.1104], ["Si", 0.6667, 0.5, 0.1104], ["Si", 0.8333, 0.8333, 0.1104], ["Si", 0.6667, 1.0, 0.1104], ["Si", 0.8333, 0.3333, 0.1104], ["Si", 0.0, 0.6667, 0.1104], ["Si", 0.0, 0.1667, 0.1104], ["C", 0.1667, 0.6667, 0.1242], ["C", 0.3333, 0.0, 0.1242], ["C", 0.1667, 0.1667, 0.1242], ["C", 0.3333, 0.5, 0.1242], ["C", 0.5, 0.8333, 0.1242], ["C", 0.5, 0.3333, 0.1242], ["C", 0.6667, 0.6667, 0.1242], ["C", 0.8333, 0.0, 0.1242], ["C", 0.6667, 0.1667, 0.1242], ["C", 0.8333, 0.5, 0.1242], ["C", 0.0, 0.8333, 0.1242], ["C", 0.0, 0.3333, 0.1242], ["Si", 0.1667, 0.6667, 0.1656], ["Si", 0.3333, 0.0, 0.1656], ["Si", 0.1667, 0.1667, 0.1656], ["Si", 0.3333, 0.5, 0.1656], ["Si", 0.5, 0.8333, 0.1656], ["Si", 0.5, 0.3333, 0.1656], ["Si", 0.6667, 0.6667, 0.1656], ["Si", 0.8333, 0.0, 0.1656], ["Si", 0.6667, 0.1667, 0.1656], ["Si", 0.8333, 0.5, 0.1656], ["Si", 0.0, 0.8333, 0.1656], ["Si", 0.0, 0.3333, 0.1656], ["C", 1.0, 0.5, 0.1793], ["C", 0.1667, 0.8333, 0.1793], ["C", 0.0, 0.0, 0.1793], ["C", 0.1667, 0.3333, 0.1793], ["C", 0.3333, 0.6667, 0.1793], ["C", 0.3333, 0.1667, 0.1793], ["C", 0.5, 0.5, 0.1793], ["C", 0.6667, 0.8333, 0.1793], ["C", 0.5, 1.0, 0.1793], ["C", 0.6667, 0.3333, 0.1793], ["C", 0.8333, 0.6667, 0.1793], ["C", 0.8333, 0.1667, 0.1793], ["Si", 1.0, 0.5, 0.2208], ["Si", 0.1667, 0.8333, 0.2208], ["Si", 0.0, 0.0, 0.2208], ["Si", 0.1667, 0.3333, 0.2208], ["Si", 0.3333, 0.6667, 0.2208], ["Si", 0.3333, 0.1667, 0.2208], ["Si", 0.5, 0.5, 0.2208], ["Si", 0.6667, 0.8333, 0.2208], ["Si", 0.5, 1.0, 0.2208], ["Si", 0.6667, 0.3333, 0.2208], ["Si", 0.8333, 0.6667, 0.2208], ["Si", 0.8333, 0.1667, 0.2208], ["C", 0.1667, 0.6667, 0.2346], ["C", 0.3333, 0.0, 0.2346], ["C", 0.1667, 0.1667, 0.2346], ["C", 0.3333, 0.5, 0.2346], ["C", 0.5, 0.8333, 0.2346], ["C", 0.5, 0.3333, 0.2346], ["C", 0.6667, 0.6667, 0.2346], ["C", 0.8333, 0.0, 0.2346], ["C", 0.6667, 0.1667, 0.2346], ["C", 0.8333, 0.5, 0.2346], ["C", 0.0, 0.8333, 0.2346], ["C", 0.0, 0.3333, 0.2346], ["H", 0.1667, 0.6667, 0.2581], ["H", 0.3333, 0.0, 0.2581], ["H", 0.1667, 0.1667, 0.2581], ["H", 0.3333, 0.5, 0.2581], ["H", 0.5, 0.8333, 0.2581], ["H", 0.5, 0.3333, 0.2581], ["H", 0.6667, 0.6667, 0.2581], ["H", 0.8333, 0.0, 0.2581], ["H", 0.6667, 0.1667, 0.2581], ["H", 0.8333, 0.5, 0.2581], ["H", 0.0, 0.8333, 0.2581], ["H", 0.0, 0.3333, 0.2581], ["O", 0.0691, 0.5327, 0.7284], ["O", 0.4898, 0.7783, 0.6828], ["N", 0.8078, 0.5349, 0.6912], ["O", 0.1531, 0.7952, 0.965], ["O", 0.4625, 0.5753, 0.7261], ["B", 0.6565, 0.5751, 0.9565], ["B", 0.9742, 0.3924, 0.6525], ["B", 0.1195, 0.5088, 0.799], ["N", 0.359, 0.253, 0.9061], ["N", 0.041, 0.1267, 0.6887], ["N", 0.4911, 0.1112, 0.9175], ["Al", 0.6936, 0.1926, 0.9092], ["B", 0.8801, 0.1057, 0.7467], ["N", 0.517, 0.4859, 0.9611], ["N", 0.7028, 0.1995, 0.6934], ["B", 0.656, 0.1253, 0.8079], ["O", 0.5865, 0.4485, 0.7553], ["Al", 0.4252, 0.9678, 0.7696], ["B", 0.1509, 0.7974, 0.8016], ["B", 0.7275, 0.5738, 0.7605], ["N", 0.9524, 0.7447, 0.8642], ["O", 0.492, 0.75, 0.8461], ["N", 0.9957, 0.5181, 0.637], ["N", 0.6485, 0.8187, 0.7458], ["N", 0.8054, 0.7081, 0.7445], ["Al", 0.107, 0.7898, 0.8898], ["B", 0.6082, 0.9276, 0.7373], ["Al", 0.879, 0.046, 0.8299], ["B", 0.2938, 0.6602, 0.899], ["B", 0.8949, 0.6207, 0.8502], ["N", 0.9057, 0.8482, 0.6819], ["N", 0.3262, 0.1571, 0.6425], ["Al", 0.685, 0.3651, 0.7064], ["Al", 0.4868, 0.342, 0.6586], ["N", 0.2419, 0.5207, 0.9137], ["N", 0.2933, 0.8847, 0.8014], ["B", 0.3565, 0.1159, 0.9049], ["N", 0.6561, 0.6551, 0.8459], ["O", 0.6466, 0.8432, 0.9637], ["B", 0.1442, 0.3226, 0.7619], ["B", 0.5116, 0.6692, 0.7485], ["Al", 0.43, 0.8729, 0.827], ["N", 0.7744, 0.1498, 0.8291], ["N", 0.7483, 0.3182, 0.7415], ["N", 0.4847, 0.4976, 0.6418], ["O", 0.8414, 0.3457, 0.9247], ["N", 0.6146, 0.2351, 0.8072], ["N", 0.7817, 0.8713, 0.8077], ["B", 0.0911, 0.5346, 0.6986], ["O", 0.6292, 0.8064, 0.6362], ["Al", 0.1477, 0.1504, 0.6544], ["O", 0.1874, 0.6172, 0.8225], ["Al", 0.863, 0.702, 0.7072], ["Al", 0.3804, 0.106, 0.7164], ["B", 0.2034, 0.6898, 0.652], ["N", 0.4802, 0.3035, 0.7009], ["N", 0.4825, 0.9869, 0.9635], ["Al", 0.8116, 0.7864, 0.8759], ["N", 0.1991, 0.4385, 0.7875], ["N", 0.5361, 0.0207, 0.6402], ["Al", 0.1946, 0.3465, 0.8316], ["N", 0.2374, 0.2886, 0.7458], ["B", 0.3594, 0.5344, 0.7955], ["Al", 0.6121, 0.2975, 0.7696], ["B", 0.6672, 0.127, 0.8538], ["N", 0.3014, 0.6473, 0.637], ["N", 0.8008, 0.6583, 0.9615], ["B", 0.3703, 0.3053, 0.8765], ["Al", 0.3545, 0.3086, 0.9434], ["Al", 0.621, 0.8399, 0.7862], ["N", 0.8085, 0.9567, 0.8677], ["B", 0.0486, 0.6723, 0.9501], ["B", 0.8474, 0.4072, 0.9502], ["O", 0.4774, 0.3242, 0.8574], ["O", 0.7894, 0.0006, 0.6806], ["Al", 0.1073, 0.1085, 0.7284], ["Al", 0.3464, 0.9906, 0.6531], ["B", 0.9091, 0.5582, 0.7996], ["Al", 0.9103, 0.2017, 0.682], ["N", 0.9951, 0.7037, 0.9237], ["N", 0.8431, 0.4988, 0.8339], ["Al", 0.8883, 0.3461, 0.8439], ["N", 0.2003, 0.8207, 0.6387], ["N", 0.5693, 0.9767, 0.7964], ["Al", 0.6305, 0.3365, 0.8418], ["Al", 0.3564, 0.8067, 0.703], ["B", 0.7263, 0.7559, 0.8247], ["Al", 0.406, 0.9446, 0.892], ["N", 0.2191, 0.3646, 0.9584], ["O", 0.9498, 0.9936, 0.9623], ["O", 0.7824, 0.5297, 0.7832], ["N", 0.2133, 0.6896, 0.8752], ["Al", 0.6026, 0.8816, 0.879], ["B", 0.2646, 0.512, 0.9452], ["Al", 0.4524, 0.6428, 0.6544], ["B", 0.9206, 0.8303, 0.6514], ["O", 0.2596, 0.3306, 0.8684], ["B", 0.1586, 0.5782, 0.852], ["N", 0.5318, 0.9948, 0.8598], ["B", 0.8555, 0.0657, 0.8916], ["N", 0.8626, 0.2322, 0.6413], ["N", 0.4699, 0.6522, 0.779], ["Al", 0.8366, 0.5342, 0.6528], ["N", 0.3858, 0.5071, 0.8247], ["N", 0.9866, 0.2511, 0.7548], ["N", 0.0136, 0.3976, 0.682], ["N", 0.7195, 0.2598, 0.8698], ["N", 0.8589, 0.6996, 0.6359], ["O", 0.0042, 0.9763, 0.636], ["N", 0.9158, 0.9902, 0.7435], ["N", 0.3349, 0.6466, 0.9626], ["B", 0.4478, 0.0871, 0.9489], ["Al", 0.6802, 0.2028, 0.6539], ["B", 0.7996, 0.8432, 0.745], ["N", 0.454, 0.8792, 0.7377], ["O", 0.0125, 0.7205, 0.8012], ["N", 0.3735, 0.1594, 0.9621], ["B", 0.7211, 0.1896, 0.7243], ["N", 0.1885, 0.67, 0.6846], ["N", 0.9824, 0.5278, 0.9629], ["N", 0.7318, 0.0721, 0.7375], ["Al", 0.423, 0.3968, 0.7309], ["O", 0.0577, 0.1699, 0.8253], ["Al", 0.7978, 0.9233, 0.9379], ["O", 0.1989, 0.0174, 0.723], ["B", 0.9118, 0.9838, 0.686], ["N", 0.4352, 0.7932, 0.9067], ["B", 0.8748, 0.7191, 0.9312], ["Al", 0.4728, 0.8221, 0.9468], ["N", 0.7992, 0.7784, 0.9155], ["O", 0.4598, 0.1364, 0.7535], ["Al", 0.1312, 0.356, 0.8902], ["O", 0.9856, 0.1829, 0.8954], ["N", 0.2541, 0.9764, 0.8935], ["O", 0.3827, 0.9824, 0.6902], ["B", 0.5021, 0.6255, 0.8394], ["Al", 0.6179, 0.9234, 0.6622], ["O", 0.7164, 0.3423, 0.9663], ["N", 0.6612, 0.3544, 0.6402], ["O", 0.154, 0.2959, 0.6358], ["N", 0.9804, 0.4764, 0.79], ["N", 0.0796, 0.4214, 0.8561], ["Al", 0.9455, 0.4012, 0.7519], ["N", 0.7324, 0.0271, 0.9121]]}, "definitions": "The barrier for holes is the channel's valence edge less the insulator's, and that for electrons is the insulator's conduction edge less the channel's. By our own rule, the glass's valence edge passes over one filled level for every 20 anions, which in oxides usually puts it 0.2 to 0.7 eV under the highest, and with nitrogen can put it further. Its conduction edge passes over up to as many empty levels that are spread over fewer than ten atoms.", "run_times": ["r²SCAN and HSE06 on the channel's crystal (8 atoms): 8 s on 16 vCPUs (Intel Xeon).", "melt, quench and vibrations of the glass with PET-MAD, 6 runs (139 atoms): 1,760 to 4,435 s each on 4 vCPUs (AMD EPYC, Intel Xeon).", "r²SCAN relaxation of the glass in the DFT code, 6 runs (139 atoms): 171 to 433 s each on 16 vCPUs (AMD EPYC, Intel Xeon).", "levels of the glass in the DFT code, once with HSE06 and twice with dielectric-dependent PBE0, 6 runs (139 atoms): 123 to 656 s each on 16 vCPUs (AMD EPYC, Intel Xeon).", "melt and quench of the insulator on the channel with PET-MAD, 10 runs (312 atoms): 1,480 to 2,360 s each on 16 vCPUs (AMD EPYC).", "r²SCAN relaxation of the stack in the DFT code, 10 runs (408 atoms): 202 to 533 s each on 16 vCPUs (AMD EPYC, Intel Xeon)."]}